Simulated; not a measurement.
{"formula": "HfIrGe", "space_group": "Pnma", "property": "core-level shift in X-ray photoemission", "of": {"line": "Ge 3d", "reference": "germanium, in space group 227"}, "method": {"name": "r²SCAN without spin–orbit coupling, with a core electron lifted to the Fermi level on one atom in a supercell of 48 atoms, and the valence electrons relaxed (ΔSCF). Our own script subtracts the reference crystal's result", "program": "VASP 6.6.1, with our DFT code and pydefect 0.10.1 for a charged supercell's images", "known_error": "In our tests on 43 lines of metals it missed the measured shifts by 0.3 eV on average, and Pd's and Pt's in intermetallics were about 0.6 too high."}, "notes": ["The reference is counted from its valence band's top, so the shift is higher than it would be from its Fermi level, by up to its gap. The reference's hole is corrected for its periodic images, and that is subtracted with it.", "A positive shift is a higher binding energy than the reference's. The initial-state part is from the level's depth in the ground state, and the screening part is positive where the hole is screened less well than in the reference. Satellites, vibrations and surfaces are left out.", "The level's depth is from the crystal's own cell, and the screening part from two runs of the supercell with the same settings, with the hole and without. There the hole's atom is a species of its own, and the others may have softer PAW files.", "The reference was calculated at its measured structure."], "values": {"binding_energy_from_the_fermi_level_eV": 28.73, "binding_energy_shift_eV": -0.63, "initial_state_part_eV": -0.35, "screening_part_eV": -0.28, "counted_from": "the Fermi level", "reference_counted_from": "the valence band's top"}, "structure": {"cell": {"a": 6.512, "b": 4.022, "c": 7.528}, "sites": [["Hf", "4c", 0.0219, 0.25, 0.1862], ["Ir", "4c", 0.1539, 0.25, 0.5649], ["Ge", "4c", 0.2687, 0.25, 0.8814]], "relaxed_in": "r²SCAN", "starting_structure": "a calculated one from the Materials Project"}, "ground_state": {"method": "r²SCAN", "program": "our DFT code", "energy_above_hull_meV_per_atom": 0, "magnetic_order": "none"}, "notes_on_the_results": {"notes": ["The remaining notes are on the crystal's structure and ground state.", "An estimate puts this formula's other structure higher. It rests on a stored DFT result in our DFT code's r²SCAN."]}, "run_times": {"this_property": ["Our DFT code, r²SCAN DFPT permittivity and Born charges with their ground state (2 atoms, 9×9×9 k-mesh, further k-points of its own for the field's response): 6 s on 4 vCPUs (AMD EPYC).", "pydefect, image-charge correction: 3 s on 4 vCPUs (AMD EPYC).", "Its runs, timed or not, include those on its reference."]}}